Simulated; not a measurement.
{"formula": "Ga3AlO6", "space_group": "R-3", "property": "Seebeck coefficient against doping and temperature", "of": {"carriers": "holes"}, "method": {"name": "Boltzmann equation at a constant relaxation time, on HSE06's bands with spin–orbit coupling, as our own script fitted them to its levels and r²SCAN's", "program": "The DFT code and BoltzTraP2 26.3.1", "known_error": "In our only tests with gaps over 1 eV in r²SCAN, on three oxides and TiCoSb, whose gaps reach 2.2 eV, it fell short of all 14 measured coefficients, typically by a third. Our checks add no k-points between the lines that a note describes, so a value can occasionally be off by several times what they show, above all where many bands cross near an edge, as in a supercell."}, "notes": ["Each mass is that of one parabolic band with as many holes and the same conductivity or Seebeck coefficient.", "The values without an axis are for grains of all orientations side by side.", "While one sign of carrier conducts, the coefficient depends on how the relaxation time changes with energy, and not on its length. The second set of values has scattering in proportion to the density of states, which in doped crystals missed measurements by more, nearly always falling short, and sometimes had the wrong sign.", "Doping only moves the Fermi level in the static crystal's bands, which is crude at 10²¹ per cm³. Phonon drag and polarons are left out, and whether the crystal can be so doped or so heated isn't calculated.", "The remaining notes are on the crystal's structure and ground state.", "The gap in r²SCAN is typically 20 to 30% too narrow, by our tests."], "caution": "Some of these results are doubtful; see the notes after them.", "structure": {"cell": {"a": 4.929, "c": 26.675}, "sites": [["Ga", "6c", 0, 0, 0.0737], ["Ga", "6c", 0, 0, 0.1784], ["Ga", "6c", 0, 0, 0.3213], ["Al", "6c", 0, 0, 0.4258], ["O", "18f", 0.001, 0.2994, 0.3759], ["O", "18f", 0.0109, 0.6955, 0.1246]], "relaxed_in": "r²SCAN", "starting_structure": "an ordered model of a disordered alloy, made by putting other elements into a structure from the Materials Project or the Crystallography Open Database and relaxing it with the learned potential PET-OMat"}, "values": {"net_doping_per_cm3": [1e+18, 1e+19, 1e+20, 1e+21], "seebeck_coefficient_microvolt_per_K": {"300 K": [721, 523, 326, 147], "600 K": [822, 624, 426, 235], "900 K": [873, 675, 476, 281]}, "seebeck_coefficient_with_scattering_by_density_of_states_microvolt_per_K": {"300 K": [663, 465, 268, 86], "600 K": [758, 560, 363, 173], "900 K": [818, 620, 422, 229]}, "seebeck_coefficient_by_axis_microvolt_per_K": {"a": {"300 K": [711, 513, 316, 136], "600 K": [814, 616, 418, 229], "900 K": [872, 673, 475, 281]}, "c": {"300 K": [740, 542, 346, 167], "600 K": [835, 636, 438, 245], "900 K": [875, 677, 478, 281]}}, "conductivity_over_relaxation_time_1e18_per_ohm_m_s": {"300 K": [0.013, 0.13, 1.3, 11], "600 K": [0.0086, 0.086, 0.86, 7.9], "900 K": [0.0066, 0.066, 0.66, 6.3]}, "conductivity_over_relaxation_time_by_axis_1e18_per_ohm_m_s": {"a": {"300 K": [0.013, 0.13, 1.3, 10], "600 K": [0.008, 0.08, 0.79, 7.2], "900 K": [0.006, 0.06, 0.6, 5.7]}, "c": {"300 K": [0.013, 0.13, 1.3, 12], "600 K": [0.0098, 0.098, 0.98, 9.3], "900 K": [0.0078, 0.078, 0.78, 7.5]}}, "fermi_level_below_the_valence_band_top_eV": {"300 K": [-0.16, -0.1, -0.04, 0.04], "600 K": [-0.38, -0.26, -0.14, -0.02], "900 K": [-0.63, -0.45, -0.27, -0.08]}, "conductivity_mass_in_electron_masses": {"300 K": [2.2, 2.2, 2.2, 2.6], "600 K": [3.3, 3.3, 3.3, 3.5], "900 K": [4.3, 4.3, 4.3, 4.5]}, "seebeck_mass_in_electron_masses": {"300 K": [5.8, 5.8, 5.8, 5.9], "600 K": [6.4, 6.4, 6.4, 6.5], "900 K": [6.3, 6.3, 6.3, 6.3]}, "highest_power_factor_over_relaxation_time_1e10_W_per_m_K2_s": {"300 K": 23, "600 K": 44, "900 K": 50}, "doping_at_that_power_factor_per_cm3": {"300 K": 8e+20, "600 K": 1e+21, "900 K": 1e+21}, "seebeck_coefficient_at_that_power_factor_microvolt_per_K": {"300 K": 163, "600 K": 235, "900 K": 281}, "gap_of_these_bands_eV": 5.28}, "ground_state": {"method": "r²SCAN", "program": "dft", "energy_above_hull_meV_per_atom": 21, "magnetic_order": "none"}, "notes_on_the_results": {"notes": ["The bands are r²SCAN's, corrected by a fit to HSE06's own levels at 35 k-points. Near the edges the fit misses a point that is left out of it by about 4 meV, on average.", "The bands have a gap of 5.28 eV, against a gap of 4.21 eV in r²SCAN with spin–orbit coupling.", "Within 0.3 eV of their top, the valence bands have maxima at a point near k = (0.31, −0.17, 0.05) (6 valleys), at a point near k = (0.02, 0.1, 0.18) (6 valleys, 0.12 eV lower), at Γ (one valley, 0.20 eV lower) and at Γ (one valley, 0.22 eV lower). Here k is in the reciprocal axes of the conventional cell. Valleys with a barrier of under 15 meV between them count as one. Where two bands cross, the interpolation can make the crossing look like a valley.", "The sums count the calculated bands' states within 1.2 eV of the band edges, with BoltzTraP2's limit on the Fermi function's argument (fd._FD_XMAX) set to 60. For the second set, our script finds the mean squared velocity at each energy in bins of 0.005 meV, on up to eight randomly shifted k-meshes.", "BoltzTraP2 interpolated the bands from 1,458 k-points that symmetry leaves distinct, and misses further points near the edges by about 1 meV. The crystal's lattice planes lie up to 8.9 Å apart, so each k-point near a band edge was put on a line of 16 across the zone, at right angles to those planes. As a check, the sums were repeated with lines of half as many, and with a Fourier series that is smoother from one line to the next, each time with other random shifts. That changes the given tables of Seebeck coefficients and conductivities by 2% or less, with a coefficient's size taken as at least 86 μV/K and at most 500.", "The highest power factor is sought among the dopings of 10¹⁷ to 10²¹ per cm³ that give the coefficient the carriers' own sign, and leave the Fermi level within 0.5 eV of the gap. At 600 and 900 K it is still rising at one of those limits."]}, "run_times": {"this_property": ["r²SCAN+SOC single point with band energies, 18 runs (20 atoms, 50 k-points): from 8 s (bands at 5 k-points) to 73 s (bands at 97 k-points) on 16 vCPUs, summing to 14 min.", "Gaussian-process model of a hybrid's correction to the bands, 3 runs: 2 s each on 4 vCPUs (AMD EPYC), summing to 6 s.", "HSE06+SOC single point with band energies, 3 runs (20 atoms, 25 k-points, light settings): from 77 s to 1.7 min (both of those: bands at 9 k-points) on 16 vCPUs (AMD EPYC), summing to 4.6 min.", "BoltzTraP2, band interpolation and Boltzmann transport, 3 runs (20 atoms, 14 bands): from 32 s (730 irreducible k-points) to 40 s (1,458 irreducible k-points) on 4 vCPUs (AMD EPYC), summing to 1.8 min.", "BoltzTraP2, band interpolation and search for valleys (20 atoms, 14 bands, 209 irreducible k-points): 4 s on 4 vCPUs (AMD EPYC).", "Together these used 5.2 vCPU-hours."]}}